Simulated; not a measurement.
{"formula": "Nb2O5", "space_group": "C2/c", "property": "dielectric response", "method": {"name": "r²SCAN perturbation theory, at 0 K", "program": "dft", "known_error": "In our tests against measurements, in r²SCAN, electronic permittivities over 5, in transition metals' compounds, were typically 16% too high (12 crystals), and static ones from 20 to 40 were 16% off (20, mostly measured at room temperature)."}, "notes": ["The indices and the reflectance, at normal incidence, hold well below the gap and above the vibrations, and the polarisability is by Clausius and Mossotti's relation. A single permittivity is a mean over directions, and the single index and the reflectance follow from the mean electronic permittivity. The principal indices are listed lowest first, and the birefringence is their spread.", "Tensors have x along a and y in the plane of a and b, and a Born tensor is that of the atom at its site's listed position, with a row for each direction of the field. An element's sites are numbered in the structure's order.", "The listed frequencies are harmonic, at Γ and transverse, with each degenerate set given once. Stability away from Γ wasn't calculated.", "The remaining notes are on the crystal's structure and ground state.", "In a wide-gap oxide of Ti, V, Nb, Ta, Mo or W, the gap in r²SCAN is typically 0 to 15% below the measured edge of absorption, by our tests."], "structure": {"cell": {"a": 12.795, "b": 4.893, "c": 5.578, "beta": 104.56}, "sites": [["Nb", "8f", 0.1403, 0.2423, 0.251], ["O", "4e", 0, 0.1057, 0.25], ["O", "8f", 0.1099, 0.4453, 0.9733], ["O", "8f", 0.2055, 0.07, 0.628]], "relaxed_in": "r²SCAN", "starting_structure": "a measured one from the Crystallography Open Database"}, "values": {"static_permittivity": 35.1, "electronic_permittivity": 5.65, "ionic_permittivity": 29.4, "refractive_index": 2.38, "principal_refractive_indices": [2.238, 2.35, 2.531], "birefringence": 0.293, "reflectance_below_the_gap": 0.166, "electronic_polarisability_Å3_per_formula_unit": 12.3, "static_permittivity_tensor": [[51.0, 0, -15.4], [0, 30.2, 0], [-15.4, 0, 24.1]], "electronic_permittivity_tensor": [[6.07, 0, -0.6], [0, 5.52, 0], [-0.6, 0, 5.34]], "born_charges_e": [{"site": "Nb", "mean": 7.11, "tensor": [[7.73, 0.37, -0.87], [-0.61, 7.04, -0.32], [-0.96, 0.58, 6.57]]}, {"site": "O1", "mean": -3.01, "tensor": [[-6.61, 0, 0.11], [0, -1.34, 0], [0.21, 0, -1.08]]}, {"site": "O2", "mean": -2.58, "tensor": [[-1.27, -0.73, 0.78], [-0.42, -2.85, 1.92], [0.56, 2.3, -3.6]]}, {"site": "O3", "mean": -3.03, "tensor": [[-3.15, -1.8, 0.04], [-1.54, -3.52, 1.33], [0.29, 0.88, -2.43]]}], "infrared_active_frequencies_cm-1": [194, 201, 220, 242, 253, 281, 296, 316, 324, 389, 424, 438, 462, 467, 490, 738, 800, 899], "permittivity_that_each_adds": [7.98, 1.03, 6.31, 2.12, 0.45, 2.71, 0.24, 2.23, 0.17, 0.49, 1.42, 0.71, 0.17, 1.72, 0.69, 0.7, 0.14, 0.14], "other_optical_frequencies_cm-1": [103, 115, 141, 173, 200, 240, 249, 259, 284, 319, 359, 369, 418, 427, 440, 474, 543, 591, 611, 743, 936], "highest_polar_longitudinal_frequency_cm-1": 973}, "measured": ["Measured: highest zone-centre phonon 935 cm⁻¹ (B, 298 K).", "Measured: refractive index 2.64 (B, at 632.8 nm).", "Measured on Nb2O5 (amorphous): static permittivity 41.4 (ac value).", "Measured on Nb2O5 (amorphous): static permittivity 40."], "ground_state": {"method": "r²SCAN", "program": "dft", "energy_above_hull_meV_per_atom": 0, "magnetic_order": "none"}, "notes_on_the_results": {"notes": ["Of the 29.4 that the ions add to the mean permittivity, 7.98 comes from the vibration at 194 cm⁻¹ (kinetic energy 88% O and 12% Nb), 6.31 from that at 220 cm⁻¹ (84% O and 16% Nb) and 2.71 from that at 281 cm⁻¹ (69% O and 31% Nb). The polar vibrations' mean frequency, weighted by what each adds and taken over inverse squares, is 243 cm⁻¹.", "The lowest optical vibration's kinetic energy is 93% Nb, and the highest one's 97% O.", "The structure's symmetry forbids piezoelectricity."]}, "run_times": {"this_property": ["r²SCAN DFPT Γ-point phonons, permittivity and Born charges with their ground state (14 atoms, 60 k-points, 96-point k-mesh for the field's response in a reduced basis): 2.9 min on 16 vCPUs (AMD EPYC)."]}}